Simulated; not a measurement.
{"formula": "YNbPt2Sn2", "space_group": "Pmn2_1", "property": "second-order optical susceptibility", "method": {"name": "r²SCAN perturbation theory to third order, for the electrons at low frequency with the ions held", "program": "The DFT code, with our own scripts for the figures over directions", "known_error": "In our tests on CdTe, ZnGeP₂, GaAs and ZnO, whose gaps in r²SCAN are under 1.5 eV, the largest entries were 1.2, 1.2, 1.35 and 3.2 times those measured with infrared light (ZnO's by Zu et al., arXiv:2304.14532), and a smaller entry was far rougher."}, "notes": ["The response has local fields but no excitons, and keeps r²SCAN's own gap, which is about 0.8 eV on its k-mesh, though a mesh can miss the band edges.", "d is half of χ⁽²⁾, in Voigt's notation with x, y and z along a, b and c. Symmetry, and Kleinman's at low frequency, gives the entries that aren't listed, and all change sign in the inverted crystal.", "A powder's d is Kurtz and Perry's root mean square over orientations, which ignores phase matching. The largest d is a size, without its sign.", "The values leave out spin–orbit coupling.", "The remaining notes are on the crystal's structure and ground state.", "In an intermetallic compound, boride, carbide or silicide of a transition metal, the gap in r²SCAN can be too wide as well as too narrow."], "values": {"powder_d_pm_per_V": 31.2, "largest_d_with_pump_and_harmonic_polarised_alike_pm_per_V": 52.3, "light_polarised_for_that_d": "at θ = 47° from z and φ = 90° from x", "d_pm_per_V": {"d32": -38.2, "d33": -33.0, "d31": 21.8}, "refractive_indices_for_light_polarised": {"along a": 4.258, "along b": 4.204, "along c": 4.261}, "miller_ratio_pm_per_V": 0.006}, "structure": {"cell": {"a": 4.521, "b": 9.077, "c": 6.426}, "sites": [["Y", "2a", 0, 0.1232, 0], ["Nb", "2a", 0, 0.6225, 0.0083], ["Pt", "2a", 0, 0.3892, 0.2689], ["Pt", "2a", 0, 0.8545, 0.2358], ["Sn", "2a", 0, 0.1292, 0.4931], ["Sn", "2a", 0, 0.6243, 0.5191]], "relaxed_in": "r²SCAN", "starting_structure": "a calculated one from the Open Quantum Materials Database"}, "ground_state": {"method": "r²SCAN", "program": "dft", "energy_above_hull_meV_per_atom": 0, "magnetic_order": "none"}, "notes_on_the_results": {"notes": ["Miller's ratio is the powder's d over the cube of the mean linear susceptibility. The run bounds its own numerical error at 0.27 pm/V in an entry of d."]}, "run_times": {"this_property": ["r²SCAN DFPT Raman tensors and χ⁽²⁾ with their ground state (12 atoms, 60 k-points, 192-point k-mesh for the density and further k-points of its own for the field's response): 16 min on 16 vCPUs (Intel Xeon)."]}}